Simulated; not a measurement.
{"formula": "RbNaTlBi", "space_group": "R3m", "property": "refractive index and optical absorption", "method": {"name": "r²SCAN with spin–orbit coupling, by independent particles, with the shift that would give HSE06's gap without the coupling, and without excitons, local fields or phonons", "program": "dft", "known_error": "In our tests it missed 15 measured gaps of compounds of Tl, Pb or Bi by 0.4 eV on average, mostly too low, and eight refractive indices were 4% too high."}, "notes": ["Each transition is smeared by 0.1 eV, which limits how well an onset is placed.", "The remaining notes are on the crystal's structure and ground state.", "The ground state's two gaps alone don't show whether spin–orbit coupling has inverted the bands.", "Without spin–orbit coupling, the gap in r²SCAN+rVV10 of a compound of Pb, Bi or Po can be far wider than the real one, as it is in PbTe and Bi₂Te₃.", "With spin–orbit coupling a gap in r²SCAN+rVV10 is usually too narrow, unless the bands are inverted, so it needn't be nearer the real one than the gap without."], "caution": "Some of these results are doubtful; see the notes after them.", "values": {"refractive_index_at_long_wavelengths": 4.28, "electronic_permittivity": 18.3, "refractive_index_at_589_nm": 3.11, "refractive_index_at_589_nm_by_polarisation": {"across c": 3.24, "along c": 2.93}, "birefringence_at_long_wavelengths": 1.294, "birefringence_at_589_nm": 0.302, "abbe_number": null, "onset_of_direct_absorption_at_1_per_μm_eV": 0.45, "onset_above_band_gap_eV": 0.28, "onset_of_direct_absorption_at_10_per_μm_eV": 0.79, "direct_absorption_at_589_nm_per_μm": 51, "efficiency_of_an_ideal_solar_cell_0.5_μm_thick_by_direct_absorption_percent": 0.7}, "structure": {"cell": {"a": 5.275, "c": 18.798}, "sites": [["Rb", "3a", 0, 0, 0], ["Na", "3a", 0, 0, 0.4776], ["Tl", "3a", 0, 0, 0.2143], ["Bi", "3a", 0, 0, 0.795]], "relaxed_in": "r²SCAN+rVV10", "starting_structure": "a calculated one from the Alexandria database"}, "ground_state": {"method": "r²SCAN+rVV10", "program": "dft", "energy_above_hull_meV_per_atom": 28, "magnetic_order": "none"}, "notes_on_the_results": {"notes": ["Every transition is moved up by 0.11 eV, which without the coupling would make the least direct gap 1.11 eV, as in HSE06. The coupling narrows r²SCAN's least direct gap by 0.66 eV, to 0.33 eV, which the shift makes 0.45 eV. It narrows r²SCAN's band gap by 0.55 eV, and the same change turns the 0.71 eV in HSE06 into 0.16 eV.", "The polarisations' onsets lie close together: their spread, from where one reaches 1 per μm to where all do, is 0.05 eV.", "Up to 7 eV, the mean ε₂, smoothed by 0.1 eV, has a peak of 16 at 2.0 eV.", "Light of 589 nm lies above the direct gap, so the index there is the real part of a complex one, which we haven't tested and which can change fast with the wavelength. The mean index doesn't rise from 656 nm to 486, where it is 3.59 and 2.06, so it has no Abbe number.", "Sunlight (AM1.5G) offers 69.0 mA/cm² above the band gap of 0.16 eV, of which a film 500 nm thick on a mirror, with no reflection at its front, absorbs 66.7 by direct transitions. With only the radiative loss of a perfect absorber with that gap, a film's efficiency would be 0.7%.", "Without the coupling, by the same functional and shift, absorption would reach 1 per μm at 1.11 eV, which is 0.40 eV above its band gap of 0.71 eV; at 589 nm the absorption would be 37 per μm and the index 4.06; a film's efficiency would be 17.2%.", "The coupling could be strong enough here to have inverted the bands, which this crystal's symmetry wouldn't show. If it has, this isn't an ordinary insulator's spectrum."]}, "run_times": {"this_property": ["r²SCAN single point, 2 runs (4 atoms): 6 s (108 k-points) and 6 s (245 k-points) on 4 vCPUs (Intel Xeon).", "r²SCAN single point with band energies, 3 runs (4 atoms, 196 k-points): from 7 s (bands at 15 k-points) to 30 s (bands at 92 k-points) on 4 vCPUs (Intel Xeon), summing to 48 s.", "HSE06 single point with band energies (4 atoms, 108 k-points, bands at 5 k-points): 34 s on 16 vCPUs (Intel Xeon).", "r²SCAN+SOC single point with band energies (4 atoms, 108 k-points, with a search for the band edges over many further k-points): 7 s on 16 vCPUs (Intel Xeon).", "r²SCAN+SOC ground state and band symmetries (4 atoms, 6×6×6 k-mesh): 16 s on 16 vCPUs (Intel Xeon).", "r²SCAN+SOC single point with independent-particle optics (4 atoms, 245 k-points, 15,680-point k-mesh for the optics, 100 bands): 7.5 min on 16 vCPUs (Intel Xeon).", "r²SCAN single point with independent-particle optics (4 atoms, 245 k-points, 15,680-point k-mesh for the optics, 50 bands): 2.1 min on 16 vCPUs (Intel Xeon).", "r²SCAN single point with independent-particle optics (4 atoms, 245 k-points, 50 bands, k·p interpolation between the k-points): 21 s on 4 vCPUs (Intel Xeon).", "Together these used 2.9 vCPU-hours."]}}